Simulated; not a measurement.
{"formula": "Sr2RhIrIn4", "space_group": "Amm2", "property": "orbital make-up of the electronic states", "method": {"name": "r²SCAN, with Löwdin's projections of the states", "program": "our DFT code", "known_error": "In our tests on 61 crystals, our DFT code and VASP agreed within 0.05 eV on a centre and 1 point on a share nine times in ten, but another choice of orbitals often changes a share by 10 to 60% of itself, and typically moves a centre by 0.1 eV, or by 0.3 for an early metal's d and 0.7 for a metal's p."}, "notes": ["Our DFT code projects the states on free atoms' orbitals, made orthogonal by Löwdin's method, and our own script averages over energy, so counts and shares are approximate.", "A shell's centre is the mean energy of the middle 80% of its filled states, over all its element's atoms, and its marks are the means around their 10% and 90% points. Its count includes its share of the bonds, so a formally empty shell has one too.", "Energies are from the Fermi level, and states are counted down to −12 eV, or −17 for In 5s and In 5p. A shell may have gaps between its marks, so its centre is a mean and needn't be a level. Weight in a distant band can pull a mark far out, and the centre too.", "Densities of states are of both spins, and are converged to about 5%, except beside narrow peaks and in dips. Those at the Fermi level are averaged over about 0.1 eV, so beside a steep edge they take in its tail.", "The rest of the states lies in shells that aren't named, such as most elements' outer s, or in no orbital, as between the atoms. Most metals' empty p shells aren't projected on, so their neighbours' counts and shares take in part of that weight.", "The empty d shell of Sr is projected on for the shares, and not for the counts.", "The d shell of Sr is wide enough to take in part of the neighbours' states, so its weight at the Fermi level can be too high.", "These states are calculated without spin–orbit coupling, which would split In 5p and Ir 5d."], "structure": {"cell": {"a": 7.967, "b": 4.414, "c": 11.004}, "sites": [["Sr", "2a", 0, 0, 0], ["Sr", "2b", 0.5, 0, 0.118], ["Rh", "2a", 0, 0, 0.2748], ["Ir", "2b", 0.5, 0, 0.8406], ["In", "4c", 0.1953, 0, 0.7155], ["In", "4c", 0.3035, 0, 0.4002]], "relaxed_in": "r²SCAN", "starting_structure": "a calculated one from the Open Quantum Materials Database"}, "values": {"filled_shells": {"Rh 4d": {"electrons_per_atom": 8.6, "centre_eV": -1.96, "lower_mark_eV": -3.3, "upper_mark_eV": -0.9}, "Ir 5d": {"electrons_per_atom": 8.4, "centre_eV": -2.1, "lower_mark_eV": -3.6, "upper_mark_eV": -0.9}, "In 5s": {"electrons_per_atom": 1.2, "centre_eV": -5.66, "lower_mark_eV": -7.9, "upper_mark_eV": -1.9}, "In 5p": {"electrons_per_atom": 2.2, "centre_eV": -2.61, "lower_mark_eV": -6.1, "upper_mark_eV": -0.4}}, "states_at_the_fermi_level_per_eV_per_atom": 0.49, "mean_states_per_eV_per_atom_in_ranges_from_the_fermi_level": {"−1.5 to 0 eV": 0.63, "−0.3 to 0 eV": 0.52, "0 to 0.3 eV": 0.46, "0 to 1.5 eV": 0.41}, "shares_at_the_fermi_level_percent": {"In 5p": 46, "Sr 4d": 16, "Ir 5d": 13, "Rh 4d": 12, "In 5s": 5, "the rest": 7}, "states_at_the_fermi_level_per_eV_per_atom_of_its_element": {"Sr 4d": 0.32, "Rh 4d": 0.46, "Ir 5d": 0.52, "In 5s": 0.05, "In 5p": 0.45}}, "ground_state": {"method": "r²SCAN", "program": "our DFT code", "energy_above_hull_meV_per_atom": 1, "magnetic_order": "none"}, "notes_on_the_results": {"notes": ["Within 1.5 eV of the Fermi level the density of states, per eV and atom and averaged over about 0.1 eV, is highest (0.84) at the lower end of that range. Within 1.5 eV of the Fermi level it is lowest (0.25) at the upper end of that range."]}, "run_times": {"this_property": ["Our DFT code, r²SCAN single point with density of states, 2 runs (8 atoms, 405 k-points, 2,304-point k-mesh for the density of states): 46 to 56 s each on 16 vCPUs (AMD EPYC).", "Of these, the runs added for the analysis of the shells (methods run: r²SCAN) used 12 vCPU-minutes.", "Of these, the runs added for the analysis of the Fermi level (methods run: r²SCAN) used 15 vCPU-minutes.", "A calculation may also rest on runs that weren't added for it."]}}